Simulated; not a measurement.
{"formula": "C5H15B10IO2", "space_group": "P-1", "property": "refractive index and optical absorption", "method": {"name": "r²SCAN+rVV10 by independent particles, moved to HSE06's gap, without excitons, local fields, phonons or spin–orbit coupling", "program": "dft", "known_error": "In our tests on three crystals of molecules or rare-gas atoms the refractive index was 6 to 9% too high, partly because their relaxed cells are denser than the measured ones."}, "notes": ["If p, d or f levels of I form a band edge, spin–orbit coupling mixes them, which can brighten a weak or forbidden transition, though not one that parity forbids, and can shrink the spread between polarisations.", "The onsets rest on HSE06's gap, which is too narrow in such crystals, and leave out excitons, which lower a real edge and so take back much of that error, or reverse it. In our two tests, that gap lay 0.3 and 0.4 eV above the measured edge of absorption.", "Coordinates of k are in the reciprocal axes of the conventional cell.", "The remaining notes are on the crystal's structure and ground state.", "In a crystal of molecules, the gap in r²SCAN+rVV10 was typically 35 to 45% narrower than by G₀W₀ in our tests.", "With spin–orbit coupling a gap in r²SCAN+rVV10 is usually too narrow, so it needn't be nearer the real one than the gap without."], "caution": "Some of these results are doubtful; see the notes after them.", "structure": {"cell": {"a": 6.444, "b": 10.5, "c": 10.883, "alpha": 66.07, "beta": 88.82, "gamma": 80.28}, "sites": [["C", "2i", 0.0584, 0.0539, 0.3259], ["C", "2i", 0.1563, 0.8555, 0.7129], ["C", "2i", 0.2582, 0.4708, 0.7982], ["C", "2i", 0.2947, 0.6125, 0.791], ["C", "2i", 0.4326, 0.3374, 0.8941], ["H", "2i", 0.0787, 0.8066, 0.0136], ["H", "2i", 0.0469, 0.9457, 0.3422], ["H", "2i", 0.0928, 0.72, 0.3196], ["H", "2i", 0.1339, 0.4872, 0.2061], ["H", "2i", 0.1228, 0.0524, 0.4184], ["H", "2i", 0.1307, 0.5442, 0.5612], ["H", "2i", 0.1672, 0.4035, 0.0372], ["H", "2i", 0.1677, 0.0925, 0.2469], ["H", "2i", 0.2203, 0.8453, 0.809], ["H", "2i", 0.2332, 0.0311, 0.8632], ["H", "2i", 0.2706, 0.8935, 0.637], ["H", "2i", 0.345, 0.8566, 0.1487], ["H", "2i", 0.3956, 0.1143, 0.0852], ["H", "2i", 0.422, 0.5472, 0.3316], ["H", "2i", 0.448, 0.6341, 0.0584], ["B", "2i", 0.0153, 0.4255, 0.8049], ["B", "2i", 0.0476, 0.2946, 0.7394], ["B", "2i", 0.0559, 0.244, 0.917], ["B", "2i", 0.1729, 0.4448, 0.6649], ["B", "2i", 0.1859, 0.3607, 0.9522], ["B", "2i", 0.2383, 0.1495, 0.8455], ["B", "2i", 0.3114, 0.274, 0.6903], ["B", "2i", 0.3255, 0.1915, 0.9757], ["B", "2i", 0.4435, 0.3909, 0.7238], ["B", "2i", 0.4826, 0.2092, 0.8362], ["O", "2i", 0.1365, 0.7138, 0.7254], ["O", "2i", 0.4502, 0.6244, 0.8428], ["I", "2i", 0.3962, 0.2189, 0.5209]], "relaxed_in": "r²SCAN+rVV10", "starting_structure": "a measured one from the Crystallography Open Database"}, "values": {"refractive_index_at_long_wavelengths": 1.76, "electronic_permittivity": 3.09, "refractive_index_at_589_nm": 1.78, "refractive_index_at_589_nm_by_polarisation": {"at 32° from a": 1.76, "at 59° from a": 1.77, "at 26° from c": 1.83}, "birefringence_at_long_wavelengths": 0.066, "birefringence_at_589_nm": 0.073, "abbe_number": 41, "onset_of_direct_absorption_at_1_per_μm_eV": 5.03, "onset_above_band_gap_eV": 0.07, "onset_of_direct_absorption_at_10_per_μm_eV": 6.1, "direct_absorption_at_589_nm_per_μm": 0, "efficiency_of_an_ideal_solar_cell_0.5_μm_thick_by_direct_absorption_percent": 0.0}, "ground_state": {"method": "r²SCAN+rVV10", "program": "dft", "energy_above_hull_meV_per_atom": 225, "magnetic_order": "none"}, "notes_on_the_results": {"notes": ["Every transition is moved up by 0.80 eV, which makes the least direct gap 4.96 eV, as in HSE06. That is also its band gap.", "The transition across r²SCAN+rVV10's least direct gap, at the zone-boundary point k = (0.5, 0.5, 0.5), is weak: its Kane energy 2|p|²/m is 0.03 eV, as a mean over polarisations. The first transition at that point whose mean Kane energy is 1 eV or more lies 2.50 eV higher.", "Some polarisation reaches 1 per μm at 4.98 eV, and at 5.10 eV all of them do, a spread of 0.12 eV. The first polarisation lies at 19° from b and the last at 24° from c, 79° apart.", "Up to 12 eV, the mean ε₂, smoothed by 0.1 eV, has peaks of 0.23 at 5.2 eV, 1.3 at 6.3 eV, 4.3 at 8.1 eV and 4.5 at 9.8 eV.", "Spin–orbit coupling, which is left out, narrows the least direct gap by 0.24 eV, and may move the onsets by as much.", "The remaining notes are on the crystal's structure and ground state.", "Its volume ends 5% smaller than in the measured structure from which it began. The calculation leaves out thermal and zero-point expansion."]}, "run_times": {"this_property": ["HSE06 single point with band energies (66 atoms, 12 k-points, bands at 7 k-points): 46 s on 32 vCPUs (Intel Xeon).", "r²SCAN+rVV10 single point with independent-particle optics (66 atoms, 36 k-points, 18-point k-mesh for the optics, 254 bands, k·p interpolation between the k-points): 36 s on 16 vCPUs (AMD EPYC).", "r²SCAN+rVV10 single point with independent-particle optics (66 atoms, 36 k-points, 1 k-point for the optics, 100 empty bands): 44 s on 16 vCPUs (Intel Xeon).", "Together these used 46 vCPU-minutes."]}}